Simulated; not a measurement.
{"formula": "Cs2PbCe2Se6", "space_group": "C2/m", "property": "electric field gradients and quadrupole couplings", "method": {"name": "r²SCAN+rVV10", "program": "dft", "known_error": "In our tests on 74 crystals, 83 quadrupole couplings of various elements lay typically 10% from the measured ones, and within 25% four times in five, though small ones can be far off."}, "notes": ["The gradients are for atoms at rest. Vzz is the tensor's principal value of largest size. A coupling is the size of eQVzz/h, for the isotope's tabulated quadrupole moment Q (Stone, IAEA, INDC(NDS)-0833, 2021). A site's number counts its element's sites in the structure's order.", "Spin–orbit coupling is left out, which can move the gradients at and beside Pb and Ce. In our tests it moved some heavy elements' by next to nothing, and Bi's in Bi₂Se₃ by over half.", "We haven't compared a gradient at Pb with measurement, so the known error doesn't cover it.", "The remaining notes are on the crystal's structure and ground state.", "r²SCAN leaves the 4f electron of trivalent Ce at the Fermi level, which can make an insulator a metal. A partly filled 4f shell has several states in r²SCAN, and a calculation can end in one that is up to 0.1 eV per atom above the lowest."], "caution": "The crystal's structure or ground state is in some doubt; see the notes after the results.", "structure": {"cell": {"a": 7.406, "b": 12.883, "c": 8.688, "beta": 105.24}, "sites": [["Cs", "4g", 0, 0.1585, 0], ["Pb", "2c", 0, 0, 0.5], ["Ce", "4h", 0, 0.334, 0.5], ["Se", "4i", 0.2987, 0, 0.3121], ["Se", "8j", 0.2345, 0.1781, 0.686]], "relaxed_in": "r²SCAN+rVV10", "starting_structure": "a calculated one from the Alexandria database"}, "values": {"sites": {"Cs": {"Vzz_1e21_V_per_m2": -9.75, "asymmetry": 0.33, "Vzz_axis": "at 41° to its shortest bond (to Se)", "isotope": "133Cs", "quadrupole_coupling_size_MHz": 0.809, "highest_NQR_line_MHz": 0.171}, "Pb": {"Vzz_1e21_V_per_m2": -2.54, "asymmetry": 0.38}, "Ce": {"Vzz_1e21_V_per_m2": 4.1, "asymmetry": 0.09}, "Se1": {"Vzz_1e21_V_per_m2": 7.35, "asymmetry": 0.06}, "Se2": {"Vzz_1e21_V_per_m2": 6.88, "asymmetry": 0.07}}}, "ground_state": {"method": "r²SCAN+rVV10", "program": "dft", "energy_above_hull_meV_per_atom": 36, "magnetic_order": "none"}, "notes_on_the_results": {"notes": ["The remaining notes are on the crystal's structure and ground state.", "Spin–orbit coupling narrows the gap in r²SCAN+rVV10 little, if at all. In our tests on such compounds of Pb, Bi or Po, that gap was typically 20 to 30% narrower than HSE06's, which may itself be too wide.", "Its Ce comes out tetravalent, with no moment, which is doubtful in a compound without N, O, F or Cl: in our tests Ce was trivalent in all 30 such compounds that had a gap and a measured structure, though most of their formulas ask for that. So the real crystal, if it exists, may have moments on Ce, and then a narrower gap or none, whatever the method's usual error."]}, "run_times": {"this_property": ["r²SCAN+rVV10 single point with electric field gradients (11 atoms, 100 k-points): 52 s on 16 vCPUs (Intel Xeon)."]}}